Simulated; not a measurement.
{"formula": "K2PbBeBr6", "space_group": "R3", "property": "effective masses", "method": {"name": "r²SCAN+rVV10 without spin–orbit coupling or phonons, as the bare bands' conductivity masses, averaged over each edge's carriers at 300 K", "program": "The DFT code and BoltzTraP2 26.3.1"}, "notes": ["A carrier's mass is the harmonic mean over directions.", "The distance to the next band is the least at one k-point, among the states within 0.1 eV of the edge.", "Spin–orbit coupling on its heavy atoms can change the masses markedly.", "Coordinates of k are in the reciprocal axes of the conventional cell.", "The remaining notes are on the crystal's structure and ground state.", "Without spin–orbit coupling, the gap in r²SCAN+rVV10 of a halide of Tl or Pb is typically about 10% too narrow.", "With spin–orbit coupling a gap in r²SCAN+rVV10 is usually too narrow, so it needn't be nearer the real one than the gap without."], "caution": "Some of these results are doubtful; see the notes after them.", "values": {"electron_mass_mₑ": 0.97, "electron_masses_by_direction_mₑ": {"in the ab plane": 0.96, "along c": 0.98}, "electron_density_of_states_mass_mₑ": 1.7, "effective_density_of_conduction_states_at_300_K_per_cm3": 5.6e+19, "conduction_bottom_at": "zone-boundary point k = (0, 0, 1.5)", "distance_to_the_next_conduction_band_eV": 0.44, "hole_mass_mₑ": 5.8, "hole_masses_by_direction_mₑ": {"in the ab plane": 7.2, "along c": 4.3}, "hole_density_of_states_mass_mₑ": 11, "effective_density_of_valence_states_at_300_K_per_cm3": 9.4e+20, "valence_top_at": "zone-boundary point k = (0, 0.5, 1)", "distance_to_the_next_valence_band_eV": 0.37}, "structure": {"cell": {"a": 7.612, "c": 21.3}, "sites": [["K", "3a", 0, 0, 0], ["K", "3a", 0, 0, 0.4934], ["Pb", "3a", 0, 0, 0.7053], ["Be", "3a", 0, 0, 0.2623], ["Br", "9b", -0.0055, 0.6079, 0.439], ["Br", "9b", 0.0389, 0.2917, 0.2654]], "relaxed_in": "r²SCAN+rVV10", "starting_structure": "a calculated one from the Alexandria database"}, "ground_state": {"method": "r²SCAN+rVV10", "program": "dft", "energy_above_hull_meV_per_atom": 104, "magnetic_order": "none"}, "notes_on_the_results": {"on_the_method": {"known_error": "We have no test on bands as narrow as its holes', whose masses depend strongly on the functional, and whose real carriers often hop as small polarons."}}, "run_times": {"this_property": ["r²SCAN+rVV10 single point with band energies (10 atoms, 3×3×3 k-mesh, bands at 35 k-points): 10 s on 4 vCPUs (AMD EPYC).", "r²SCAN+rVV10 single point with band energies, 4 runs (10 atoms, 3×3×3 k-mesh): from 10 s (bands at 199 k-points) to 22 s (bands at 271 k-points) on 16 vCPUs, summing to 64 s.", "BoltzTraP2, band interpolation and Boltzmann transport (10 atoms, 5 bands, 465 irreducible k-points): 7 s on 4 vCPUs (AMD EPYC).", "Together these used 18 vCPU-minutes."]}}